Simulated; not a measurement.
{"formula": "HfTiMn2", "space_group": "Fm-3m", "property": "Bader charges", "method": {"name": "r²SCAN, with Bader's analysis of the density", "program": "our DFT code", "known_error": "In our tests on over 100 crystals, our DFT code's and VASP's mean charges of an element differed by 0.01 e in the median, and by about 0.3 e at most, in perchlorates, where our DFT code's match a calculation with all the electrons."}, "notes": ["A Bader charge is not an oxidation state: in a salt it's usually smaller, and in an alloy it also counts how the atoms share the space.", "Our own script averages the atoms' charges, and gives any maximum of the density on a bond between two like atoms of a non-metal or metalloid to those atoms.", "Electrons between the atoms, as in an electride, count as an atom's unless the density has a maximum there.", "The values leave out spin–orbit coupling.", "The remaining notes are on the crystal's structure and ground state.", "r²SCAN can give a metal moments that are too large, or that the real one lacks, and can choose the wrong order.", "r²SCAN's large moments on Mn made several metals' volumes over 5% too large in our tests."], "structure": {"cell": {"a": 6.387}, "sites": [["Hf", "4a", 0, 0, 0], ["Ti", "4b", 0.5, 0.5, 0.5], ["Mn", "8c", 0.25, 0.25, 0.25]], "relaxed_in": "r²SCAN", "starting_structure": "a calculated one from the Alexandria database"}, "values": {"mean_charges_e": {"Hf": 0.94, "Ti": 1.02, "Mn": -0.98}, "mean_basin_volumes_Å3": {"Hf": 16.2, "Ti": 11.9, "Mn": 18.5}}, "ground_state": {"method": "r²SCAN", "program": "our DFT code", "energy_above_hull_meV_per_atom": 101, "magnetic_order": "ferrimagnetic"}, "run_times": {"this_property": ["Our DFT code, r²SCAN single point with Bader charges (4 atoms, 15×15×15 k-mesh, spin-polarised): 66 s on 4 vCPUs (Intel Xeon)."]}}